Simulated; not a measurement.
{"formula": "ZnNi(CN)4", "space_group": "P4_2/mcm", "property": "electric field gradients and quadrupole couplings", "method": {"name": "r²SCAN", "program": "our DFT code", "known_error": "In our tests on 74 crystals, 83 quadrupole couplings of various elements lay typically 10% from the measured ones, and within 25% four times in five, though small ones can be far off."}, "notes": ["The gradients are for atoms at rest. Vzz is the tensor's principal value of largest size. A coupling is the size of eQVzz/h, for the isotope's tabulated quadrupole moment Q (Stone, IAEA, INDC(NDS)-0833, 2021).", "The gradient at Ni is less sure than the known error says. In our repeats of gradients over 0.3 × 10²¹ V/m² that passed our other checks, our DFT code's and VASP's sizes differed by over a quarter at 17 of 48 sites of Ni and 12 of 44 of Ir, against 4% of all others.", "The remaining notes are on the crystal's structure and ground state.", "The gap in r²SCAN is typically 20 to 30% too narrow, by our tests."], "structure": {"cell": {"a": 5.231, "c": 12.982}, "sites": [["Zn", "2b", 0, 0, 0.25], ["Ni", "2c", 0.5, 0.5, 0], ["C", "8o", 0.3242, 0.3242, 0.0989], ["N", "8o", 0.2108, 0.2108, 0.1603]], "relaxed_in": "r²SCAN", "starting_structure": "a calculated one from the Open Quantum Materials Database"}, "values": {"sites": {"Zn": {"Vzz_1e21_V_per_m2": -0.79, "asymmetry": 0.0, "isotope": "67Zn", "quadrupole_coupling_size_MHz": 2.34, "highest_NQR_line_MHz": 0.703}, "Ni": {"Vzz_1e21_V_per_m2": -5.08, "asymmetry": 0.01, "isotope": "61Ni", "quadrupole_coupling_size_MHz": 19.9, "highest_NQR_line_MHz": 9.95}, "C": {"Vzz_1e21_V_per_m2": -5.69, "asymmetry": 0.08}, "N": {"Vzz_1e21_V_per_m2": -4.5, "asymmetry": 0.34, "Vzz_axis": "towards a neighbouring C", "isotope": "14N", "quadrupole_coupling_size_MHz": 2.22, "highest_NQR_line_MHz": 1.86}}}, "ground_state": {"method": "r²SCAN", "program": "our DFT code", "energy_above_hull_meV_per_atom": 239, "magnetic_order": "none"}, "notes_on_the_results": {"notes": ["By Löwdin's projections, N's p orbital along the axis of Vzz holds 1.50 electrons, and the two across it 1.24 each on average. These counts move charge from anions to cations, so they compare only between sites with like neighbours, and to about 0.03 electron. In our tests such counts followed large changes of a gradient, but not always those of about 10%."]}, "run_times": {"this_property": ["Our DFT code, r²SCAN single point with electric field gradients (20 atoms, 100 k-points): 12 s on 4 vCPUs (AMD EPYC).", "Our DFT code, r²SCAN single point (20 atoms, 100 k-points): 16 s on 4 vCPUs (AMD EPYC).", "Together these used 1.9 vCPU-minutes."]}}